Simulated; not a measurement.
{"formula": "Be2SeS", "space_group": "P-4m2", "property": "large polarons", "method": {"name": "r²SCAN, by Fröhlich's model and Feynman's solution of it, from the band masses, the Born charges and the vibrations at Γ", "program": "dft", "known_error": "In our tests on six simple semiconductors and halides, the electrons' coupling lay within 20% of the value that follows from measurements in five (listed by Devreese, arXiv:cond-mat/0004497) and was half of it in CuCl (whose measured phonon we took from memory), and holes, edges of d or f bands and compounds of Pb, Bi or Po weren't tested."}, "notes": ["Spin–orbit coupling is left out. Where an edge is made of the levels of Se, other than s levels, it can change that carrier's mass severalfold, and the other values change with the mass.", "Masses are in electron masses, at the polar phonons' energy from each band edge, and α is the Fröhlich coupling. The model leaves out short-range forces, which can trap a carrier whatever its α.", "The remaining notes are on the crystal's structure and ground state.", "The gap in r²SCAN is typically 20 to 30% too narrow, by our tests."], "caution": "The crystal's structure or ground state is in some doubt; see the notes after the results.", "structure": {"cell": {"a": 3.547, "c": 5.013}, "sites": [["Be", "2g", 0, 0.5, 0.2634], ["Se", "1a", 0, 0, 0], ["S", "1c", 0.5, 0.5, 0.5]], "relaxed_in": "r²SCAN", "starting_structure": "a calculated one, made by putting other elements into a structure from the Materials Project or the Crystallography Open Database and relaxing it with the learned potential PET-OMat"}, "values": {"electron_frohlich_coupling": 0.419, "electron_polaron_binding_meV": 32, "electron_polaron_mass_m_e": 0.37, "hole_frohlich_coupling": 0.575, "hole_polaron_binding_meV": 45, "hole_polaron_mass_m_e": 0.62, "mean_longitudinal_polar_phonon_meV": 77}, "ground_state": {"method": "r²SCAN", "program": "dft", "energy_above_hull_meV_per_atom": 16, "magnetic_order": "none"}, "notes_on_the_results": {"notes": ["ε∞ is 5.27 and ε₀ is 7.32, and 1/ε∞ − 1/ε₀, as a mean over directions, is 0.0533. The longitudinal polar modes that screen most lie at about 77 meV.", "Electrons, at M: the conductivity mass is 0.34, and α uses ⟨√m⟩² = 0.35. Summed over the polar modes, α is 0.42, and with a mean phonon of 77 meV the length √(ħ/2mω) is 11.9 Å. The polaron is bound by 32.4 meV, and its mass is 0.37.", "Holes, at Γ: the conductivity mass is 0.56, and α uses ⟨√m⟩² = 0.66, over 2 bands. Summed over the polar modes, α is 0.58, and with a mean phonon of 77 meV the length √(ħ/2mω) is 8.7 Å. The polaron is bound by 44.6 meV, and its mass is 0.62. With the band's anisotropy, the coupling is taken to add to the polaron's mass as α = 0.64 would in a round band. By direction and band, the masses run from about 0.22 to 2.5 or more, so one mass stands for them only roughly.", "The remaining notes are on the crystal's structure and ground state.", "Another structure of this formula, one from Alexandria in space group I-42d, lies 6 meV per atom below the crystal."]}, "run_times": {"this_property": ["r²SCAN DFPT Γ-point phonons, permittivity and Born charges with their ground state (4 atoms, 150 k-points, further k-points of its own for the field's response): 19 s on 4 vCPUs (Intel Xeon 6975P-C).", "r²SCAN single point with band energies, 2 runs (4 atoms, 150 k-points, bands at 49 k-points): 7 s each on 4 vCPUs (AMD EPYC).", "Together these used 2.2 vCPU-minutes."]}}